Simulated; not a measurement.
{"material": "amorphous SiO₂/largely crystalline HfO₂ with an oxide layer of 75% Sc and 25% Ti", "family": "dipole layers between amorphous silica and largely crystalline hafnia", "design": {"dopant": "Ti", "codopant": "Sc", "share": 75}, "added_cations_1e14_per_cm2": {"Sc": 5.44, "Ti": 1.81}, "method": "Learned potentials made this structure. NEP89 quenched the two films, and PET-MAD relaxed them, and then, with every mass set to 25 u, melted the middle of the stack at 5000 K, held it at 3200 K for 4.5 ps, cooled it to 1400 K in 9 ps and then to 100 K, and relaxed it. r²SCAN at 500 eV (PAW, Γ point, dipole correction) then relaxed it for up to 12 steps, towards 0.12 eV/Å. Atoms tagged 0 stayed where the potentials put them, and those tagged 2 moved as one body. The undoped stacks' and crystalline oxides' values were calculated beforehand in the DFT code, with the same PAW files. A threshold shift is the vacuum step of a blank, which is the same stack with a layer of HfO₂, less this stack's.", "check_against_measurements": "This method missed its check: for six elements, differences between mean shifts were 0.32 V off, where 0.25 was allowed and predicting no change gives 0.44. That supports a large change's direction, and not its size. The other quantities are unchecked. Measured with Sc alone, in other stacks: −0.05 V for a whole film of its oxide, with fixed charge taken out (Adachi et al., ECS Transactions 11(4), 157, 2007). Measured with Ti alone, in other stacks: about +0.25 V for 1 nm of its oxide (Maeng et al., Applied Physics Letters 96, 082905, 2010).", "limits": "There is no silicon channel, gate metal or fixed charge, and the layer was put at the interface by hand. The potentials have no explicit long-range electrostatics. PET-MAD's energies favour large dipoles more than r²SCAN's do, so it probably exaggerates differences between layers. The slab's free faces can set its gap. The melt's height is fixed by an assumed volume for each oxide, which the added thickness mostly repeats.", "note": "This is one small glass. Its step scatters from glass to glass by 0.6 to 1.2 V, depending on the layer, so only the mean of many is a prediction. A state's shares are as the DFT code divides it among the atoms, and another division would give other shares.", "zero_of_the_shifts": "The blank only adds HfO₂ to HfO₂, which should shift nothing, yet its vacuum step lies 0.26 ± 0.05 V from that of the stack with no layer, for an unknown cause. So the zero of these shifts is unsure by about that much, and those from the blank were mostly more negative than the measured ones. This layer's mean shift is negative from the blank and positive from the stack with no layer, so the calculation doesn't show which way it moves a threshold.", "threshold_shift_of_all_cells_V": {"mean": -0.134, "standard_error": 0.06, "cells": 128, "mean_from_the_stack_with_no_layer": 0.131}, "r2SCAN": {"vacuum_step_hafnia_less_silica_eV": 0.364, "slab_gap_eV": 3.038, "highest_filled_state_shares": {"Si": 0.0, "O": 0.95, "Hf": 0.05, "Sc": 0.0, "Ti": 0.0}, "lowest_empty_state_shares": {"Si": 0.01, "O": 0.22, "Hf": 0.02, "Sc": 0.02, "Ti": 0.73}, "threshold_shift_V": -2.159, "largest_force_left_eV_per_angstrom": 0.1, "dopants": {"Sc": {"effective_coordination_number": 4.59, "oxygen_bond_angstrom": 2.045, "share_of_its_oxygens_on_Si": 0.0, "share_of_its_oxygens_on_Hf": 0.85}, "Ti": {"effective_coordination_number": 4.44, "oxygen_bond_angstrom": 1.872, "share_of_its_oxygens_on_Si": 0.25, "share_of_its_oxygens_on_Hf": 0.5}}, "Si_O_Si_bridges": 47, "oxygens_on_one_Si": 2, "O_O_bonds": 0}, "structure_from_the_learned_potentials": {"cell_angstrom": [10.5, 10.5, 29.0], "elements": "Si O O Si O O Si O O O O O O O O O O O Si Si O Si O O O O Si Si O O Si O O Si Si O Si O Si Si O O O O Si Si O O O O O O O Si Si O O O Si Si Si O O Si O O O Si O O O Si O O O O Hf O O O O Hf O O O O Hf O O O O O O Hf O Hf O O Hf O O O O Hf Hf Hf Hf Hf O Hf Hf Hf Hf O Hf Hf Hf O Hf O O O O Hf O Hf O O O O O O O O O O Hf O O Hf O Hf O O O Sc O O Sc O Sc Sc O Ti Sc O O O O Ti O O Sc O O", "tags": "001001101000110110010000100110111011001001111000011011011100100101110101111211211112112222121222212212221121211121221122111221112212122211222112111111111111111111111", "positions_angstrom": [[9.808, 4.388, 6.147], [6.827, 3.411, 7.941], [9.823, 6.604, 12.154], [0.954, 9.727, 6.594], [6.502, 7.398, 5.598], [4.766, 6.726, 10.107], [3.002, 4.497, 9.28], [2.878, 5.903, 8.503], [8.526, 7.559, 9.955], [0.759, 0.532, 5.609], [5.803, 4.938, 6.15], [9.678, 7.114, 7.602], [4.724, 6.018, 12.676], [4.399, 0.932, 11.621], [9.866, 4.404, 7.762], [3.024, 8.398, 9.26], [9.743, 1.212, 12.038], [4.779, 7.23, 7.436], [6.358, 0.833, 6.583], [8.744, 0.123, 11.303], [8.28, 4.0, 5.753], [10.03, 7.358, 6.039], [0.396, 3.266, 5.654], [7.738, 0.859, 7.481], [6.14, 4.321, 10.523], [0.888, 8.255, 5.913], [6.811, 3.658, 6.344], [9.683, 7.826, 11.062], [2.318, 9.869, 11.337], [4.859, 0.7, 7.299], [0.101, 4.012, 9.118], [2.666, 7.254, 11.62], [6.431, 2.496, 12.282], [3.263, 0.778, 7.733], [5.821, 3.365, 9.226], [3.164, 4.78, 10.875], [3.914, 7.117, 8.779], [10.159, 9.804, 7.616], [5.962, 1.316, 11.31], [6.037, 6.415, 6.794], [4.265, 3.652, 8.76], [8.324, 10.325, 14.574], [5.992, 1.832, 9.777], [1.666, 3.704, 8.934], [3.87, 6.174, 11.384], [0.844, 1.93, 6.459], [7.196, 6.24, 7.952], [6.655, 10.052, 5.601], [10.175, 5.834, 5.473], [10.162, 2.724, 10.033], [10.36, 5.263, 10.123], [2.39, 1.992, 7.022], [0.578, 8.186, 10.343], [2.947, 0.799, 10.91], [7.415, 8.677, 5.996], [9.241, 9.168, 11.917], [0.264, 3.831, 12.307], [3.082, 0.986, 9.337], [9.21, 0.554, 8.128], [8.287, 7.394, 8.371], [0.232, 2.4, 11.508], [6.299, 2.237, 5.738], [8.869, 8.301, 5.351], [2.147, 8.407, 10.633], [10.222, 1.77, 7.659], [8.379, 4.398, 11.663], [7.118, 0.169, 11.572], [6.845, 4.036, 11.996], [7.6, 8.695, 7.638], [8.999, 0.26, 9.714], [2.43, 9.941, 7.262], [9.839, 5.04, 11.652], [2.198, 2.229, 18.181], [7.641, 8.224, 18.396], [4.362, 5.537, 17.832], [6.258, 8.983, 23.637], [6.279, 4.201, 17.903], [2.863, 4.108, 15.768], [2.76, 8.986, 23.639], [6.511, 0.097, 19.782], [2.501, 7.974, 16.853], [6.168, 9.66, 18.052], [7.898, 3.332, 16.743], [4.504, 6.58, 21.635], [1.019, 5.441, 17.671], [4.042, 6.917, 15.155], [4.503, 2.582, 23.211], [9.756, 6.544, 23.596], [1.006, 9.305, 21.826], [2.756, 3.731, 23.649], [6.963, 3.117, 19.292], [6.254, 1.289, 23.582], [4.755, 9.455, 13.938], [2.757, 10.42, 22.106], [0.999, 1.334, 21.626], [6.258, 10.42, 22.109], [4.502, 1.33, 21.625], [8.164, 5.586, 17.875], [9.758, 10.424, 22.112], [9.758, 8.988, 23.644], [9.766, 5.291, 19.967], [4.507, 9.303, 21.82], [8.007, 1.333, 21.63], [4.508, 7.836, 23.216], [0.958, 1.254, 19.414], [3.293, 2.368, 16.598], [1.004, 2.582, 23.216], [3.479, 9.115, 15.354], [6.251, 3.731, 23.639], [9.824, 4.087, 17.672], [8.22, 6.673, 19.558], [8.939, 1.54, 15.756], [8.009, 7.836, 23.216], [6.24, 5.754, 19.793], [6.255, 5.171, 22.115], [2.755, 5.172, 22.121], [4.328, 6.588, 19.588], [10.014, 7.746, 19.29], [1.007, 7.838, 23.221], [9.754, 1.292, 23.587], [10.388, 2.807, 16.353], [2.62, 0.104, 19.996], [4.838, 8.407, 18.895], [9.756, 5.174, 22.122], [8.01, 6.582, 21.634], [1.011, 6.364, 19.536], [9.711, 0.128, 19.931], [4.206, 10.166, 17.122], [8.007, 4.056, 21.829], [8.011, 9.305, 21.824], [2.746, 5.309, 20.045], [2.757, 6.543, 23.592], [0.128, 0.646, 14.909], [2.752, 1.289, 23.577], [1.006, 4.058, 21.834], [6.26, 6.541, 23.587], [2.878, 5.891, 16.587], [5.103, 2.794, 17.138], [4.502, 4.053, 21.824], [8.005, 2.585, 23.216], [9.754, 3.733, 23.648], [2.829, 9.355, 18.454], [9.92, 2.649, 19.042], [1.002, 6.585, 21.638], [6.354, 5.403, 15.873], [8.02, 1.493, 19.518], [2.498, 7.737, 19.554], [8.384, 2.739, 14.29], [10.047, 9.234, 14.694], [8.172, 0.457, 17.509], [7.864, 7.102, 16.341], [6.635, 9.306, 14.352], [9.487, 8.364, 16.304], [7.83, 4.291, 15.049], [1.714, 0.614, 13.844], [1.794, 1.78, 11.66], [6.992, 7.347, 14.133], [6.62, 4.698, 13.462], [3.052, 0.919, 15.143], [5.601, 6.225, 14.305], [6.439, 8.742, 16.214], [9.023, 5.528, 15.352], [9.561, 9.396, 18.204], [0.966, 10.188, 18.009], [1.71, 9.194, 14.27]]}, "structure_after_r2SCAN": {"cell_angstrom": [10.5, 10.5, 29.0], "elements": "Si O O Si O O Si O O O O O O O O O O O Si Si O Si O O O O Si Si O O Si O O Si Si O Si O Si Si O O O O Si Si O O O O O O O Si Si O O O Si Si Si O O Si O O O Si O O O Si O O O O Hf O O O O Hf O O O O Hf O O O O O O Hf O Hf O O Hf O O O O Hf Hf Hf Hf Hf O Hf Hf Hf Hf O Hf Hf Hf O Hf O O O O Hf O Hf O O O O O O O O O O Hf O O Hf O Hf O O O Sc O O Sc O Sc Sc O Ti Sc O O O O Ti O O Sc O O", "tags": "001001101000110110010000100110111011001001111000011011011100100101110101111211211112112222121222212212221121211121221122111221112212122211222112111111111111111111111", "positions_angstrom": [[9.808, 4.388, 6.147], [6.827, 3.411, 7.941], [9.821, 6.622, 12.114], [0.954, 9.727, 6.594], [6.502, 7.398, 5.598], [4.721, 6.739, 10.138], [2.996, 4.494, 9.272], [2.878, 5.903, 8.503], [8.496, 7.558, 9.95], [0.759, 0.532, 5.609], [5.803, 4.938, 6.15], [9.678, 7.114, 7.602], [4.546, 6.019, 12.747], [4.373, 1.01, 11.618], [9.866, 4.404, 7.762], [2.996, 8.388, 9.198], [9.736, 1.247, 12.021], [4.779, 7.23, 7.436], [6.358, 0.833, 6.583], [8.727, 0.165, 11.309], [8.28, 4.0, 5.753], [10.03, 7.358, 6.039], [0.396, 3.266, 5.654], [7.738, 0.859, 7.481], [6.149, 4.383, 10.493], [0.888, 8.255, 5.913], [6.811, 3.658, 6.344], [9.654, 7.857, 11.054], [2.32, 9.873, 11.223], [4.859, 0.7, 7.299], [0.118, 4.022, 9.11], [2.565, 7.25, 11.551], [6.377, 2.613, 12.316], [3.263, 0.778, 7.733], [5.824, 3.392, 9.237], [3.131, 4.769, 10.863], [3.914, 7.117, 8.779], [10.159, 9.804, 7.616], [5.94, 1.402, 11.364], [6.037, 6.415, 6.794], [4.265, 3.652, 8.76], [8.468, 10.598, 14.498], [6.009, 1.876, 9.812], [1.671, 3.699, 8.884], [3.791, 6.178, 11.402], [0.844, 1.93, 6.459], [7.196, 6.24, 7.952], [6.655, 10.052, 5.601], [10.175, 5.834, 5.473], [10.168, 2.731, 10.004], [10.409, 5.276, 10.108], [2.39, 1.992, 7.022], [0.52, 8.233, 10.283], [2.938, 0.812, 10.901], [7.415, 8.677, 5.996], [9.199, 9.198, 11.887], [0.279, 3.848, 12.284], [3.096, 1.014, 9.323], [9.21, 0.554, 8.128], [8.287, 7.394, 8.371], [0.224, 2.422, 11.483], [6.299, 2.237, 5.738], [8.869, 8.301, 5.351], [2.1, 8.42, 10.559], [10.222, 1.77, 7.659], [8.405, 4.389, 11.567], [7.114, 0.266, 11.613], [6.861, 4.128, 11.976], [7.6, 8.695, 7.638], [8.977, 0.277, 9.709], [2.43, 9.941, 7.262], [9.852, 5.06, 11.63], [2.262, 2.586, 18.238], [7.762, 8.466, 18.367], [4.384, 5.895, 17.732], [6.371, 9.148, 23.594], [6.401, 4.519, 17.853], [2.879, 4.537, 15.669], [2.873, 9.15, 23.595], [6.626, 0.306, 19.718], [2.482, 8.348, 16.692], [6.281, 9.865, 18.007], [7.985, 3.659, 16.654], [4.618, 6.745, 21.591], [1.084, 5.703, 17.643], [4.133, 7.328, 15.089], [4.616, 2.747, 23.167], [9.869, 6.709, 23.552], [1.12, 9.469, 21.782], [2.87, 3.896, 23.605], [7.169, 3.382, 19.154], [6.367, 1.454, 23.538], [4.904, 9.956, 13.927], [2.87, 10.584, 22.062], [1.112, 1.499, 21.582], [6.372, 10.585, 22.065], [4.616, 1.494, 21.582], [8.321, 5.88, 17.786], [9.871, 10.589, 22.068], [9.871, 9.152, 23.6], [9.858, 5.478, 19.898], [4.621, 9.467, 21.776], [8.12, 1.498, 21.586], [4.621, 8.001, 23.172], [1.082, 1.47, 19.404], [3.305, 2.86, 16.631], [1.117, 2.747, 23.172], [3.597, 9.461, 15.27], [6.364, 3.896, 23.595], [9.892, 4.323, 17.755], [8.34, 6.914, 19.518], [9.004, 1.865, 15.752], [8.123, 8.001, 23.173], [6.344, 5.973, 19.662], [6.368, 5.336, 22.071], [2.868, 5.336, 22.078], [4.419, 6.823, 19.539], [10.12, 7.961, 19.265], [1.12, 8.003, 23.177], [9.868, 1.456, 23.543], [10.462, 3.144, 16.344], [2.741, 0.288, 19.939], [4.94, 8.648, 18.875], [9.87, 5.339, 22.078], [8.123, 6.747, 21.59], [1.116, 6.562, 19.515], [9.821, 0.319, 19.892], [4.358, 10.336, 17.038], [8.12, 4.221, 21.785], [8.124, 9.47, 21.78], [2.857, 5.526, 20.003], [2.87, 6.708, 23.548], [0.218, 0.969, 15.064], [2.866, 1.454, 23.533], [1.119, 4.222, 21.79], [6.373, 6.705, 23.543], [2.894, 6.293, 16.529], [5.139, 3.19, 17.112], [4.615, 4.218, 21.78], [8.118, 2.75, 23.172], [9.867, 3.898, 23.604], [2.94, 9.601, 18.364], [10.012, 2.827, 19.044], [1.116, 6.75, 21.594], [6.43, 5.713, 15.796], [8.144, 1.7, 19.49], [2.586, 7.917, 19.352], [8.478, 3.02, 14.219], [10.212, 9.587, 14.706], [8.296, 0.727, 17.467], [8.011, 7.377, 16.288], [6.758, 9.585, 14.288], [9.629, 8.622, 16.259], [7.899, 4.592, 14.942], [1.788, 1.144, 13.998], [1.787, 1.811, 11.633], [6.891, 7.63, 13.874], [6.678, 4.936, 13.352], [3.143, 1.375, 15.262], [5.608, 6.478, 14.249], [6.644, 8.955, 16.144], [9.024, 5.906, 15.084], [9.694, 9.631, 18.175], [1.08, 10.467, 17.965], [1.843, 9.697, 14.165]]}, "run_times": ["melt and quench of 2 cells with the learned potential PET-MAD, 64 runs (165 atoms): 2,443 to 5,454 s each on 4 vCPUs (AMD EPYC, Intel Xeon).", "r²SCAN relaxation, 128 runs (165 atoms): 82 to 1,142 s each on 16 vCPUs (AMD EPYC, Intel Xeon).", "HSE06 single point, 4 runs (165 atoms): 401 to 666 s each on 16 vCPUs (AMD EPYC)."]}